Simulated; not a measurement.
{"formula": "KH3Se2O6", "space_group": "Pbcn", "property": "an insulator's band gap by Slater's half-occupation idea, a semilocal stand-in for GW", "method": {"name": "the DFT-1/2 method, starting from the crystal as relaxed in r²SCAN+rVV10", "program": "VASP 6.6.1; Quantum ESPRESSO 7.5 for the free atoms' tabulated potentials", "run_in": "PBEsol-1/2", "in_general": "Ferreira, Marques and Teles's method (2008) adds to PBEsol the change in an atom's potential on losing half an electron, cut off to give the widest gap. It is self-consistent, without spin–orbit coupling. Against Tran and Blaha's measured gaps (2017), ours average 0.3 eV too wide for 32 semiconductors (at worst 1.0), and too narrow for five wide-gap oxides (0.5), seven wide-gap halides (1.0), and copper(I) oxide and halides (0.9). Quantum ESPRESSO's atomic code gives that change in the potential, and VASP the levels. Our own scripts trim the change, add it to the PAW data, choose the shells and radii, and find the band edges.", "caveats": ["Its base functional and its rule for d shells were kept here partly because the alternatives overshot measured gaps further, and this crystal may have been among those compared.", "In the real crystal, the H of each of the shortest hydrogen bonds lies in one of two places at random. Here it lies midway between them."]}, "caution": "Some of these results are doubtful; see the notes after them.", "values": {"band_gap_in_PBEsol-1/2_in_eV": 5.74, "excess_of_the_least_direct_gap_over_the_band_gap_in_PBEsol-1/2_in_eV": 0}, "structure": {"cell": {"a": 15.927, "b": 6.075, "c": 6.246}, "sites": [["K", "4c", 0, 0.1815, 0.25], ["H", "4c", 0, 0.62, 0.25], ["H", "8d", 0.1751, 0.0649, 0.5356], ["Se", "8d", 0.1505, 0.3208, 0.7971], ["O", "8d", 0.0638, 0.3894, 0.6443], ["O", "8d", 0.1124, 0.1091, 0.9359], ["O", "8d", 0.2103, 0.1889, 0.5973]], "relaxed_in": "r²SCAN+rVV10", "starting_structure": "a calculated one from the Materials Project"}, "notes_on_the_results": {"notes": ["Band gap in PBEsol-1/2, by VASP, on the structure that r²SCAN+rVV10 gave: 5.74 eV, direct, at Γ.", "In plain PBEsol, the valence top's projection on the atoms' orbitals is 79% O p and 11% Se p. Half an electron was taken from O 2p.", "The radius was scanned on a coarser k-mesh, where plain PBEsol gives a gap of 4.54 eV. With O 2p's potential cut off at 1.06, 1.24 and 1.45 Å, the gap is 5.48, 5.71 and 5.68 eV, so 1.32 Å was taken, at the peak of a curve through those.", "With the correction, Se 4p holds 16% of the top on that mesh, short of the quarter from which a shell is corrected. Correcting it too, with a quarter of an electron from each bonded shell, would give 5.14 eV there, in place of 5.74. That threshold is only a convention, and a like crystal may fall on its other side.", "With the correction, the projection is 69% O p, 16% Se p and 11% Se s at the valence top, and 47% Se p, 25% O p and 11% O s at the conduction bottom.", "Band gap in r²SCAN+rVV10 itself, by our DFT code in the ground state: 5.02 eV, direct, at Γ."]}, "run_times": {"this_calculation": ["VASP, PBEsol-1/2 ground state and band-edge search, with the coarser runs that choose the correction (48 atoms, 18 k-points): 45 min on 16 vCPUs (AMD EPYC)."]}}